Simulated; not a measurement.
{"film": "amorphous In–Ga–Zn oxide (In:Ga:Zn = 4:1:1)", "defect": "an oxygen vacancy", "series": "Oxygen vacancies in amorphous In–Ga–Zn oxide (In:Ga:Zn = 4:1:1), from site to site", "method": "Plane-wave PAW DFT in our DFT code, at the one k-point (¼, ¼, ¼) and at the film's own fixed lattice. r²SCAN found the structures, with the middle of a smooth cutoff at 330 eV in the searches and then at 540 eV. HSE06, DD-PBE0 and HISS are single points at those structures, at 510 eV. DD-PBE0 has 1/ε∞ = 0.257 of exact exchange, by the film's calculated ε∞, and HISS is a double range-separated hybrid. An even number of electrons was relaxed without spin, and then tested for a lower magnetic state in r²SCAN, but in the hybrids only at saddles with a narrow gap. \"HSE06, relaxed\" is no single point, but has each structure converged again in HSE06. At each charge DFT relaxed starting structures about the site, and for a full shell that stayed there a learned potential proposed more. The lowest form at the site was taken, which needn't be the lowest in the cell. Where hops were searched, it then settled, step by step, into any lower minimum that it reaches with its electrons kept, either over less than 0.2 eV or, if that minimum is no hop away, by a way no higher than its lowest hop. Values are for the settled form unless they say otherwise. A vacancy lies at that O site of the perfect film which is left over when all O are matched to those by the least movement, so it can move while trapped electrons stay on some of the same metals. An ionised one often settles at another site, and its main level then includes that move. Annealing, which wasn't done, would let an ionised one find lower sites and the glass close up further about it, and so raise its levels. A formation energy has the Fermi level at the conduction edge, counts O from ½O₂ and H from ½H₂ at rest, and has Kumagai and Oba's correction for a charge's images. A level (q/q′) is the Fermi level at which those charges tie. Levels are counted from the same method's conduction edge in the perfect cell, with its atoms at rest, so a negative one is in the gap and a positive one in the band. That edge is at Γ, from a 2×2×2 mesh. Electrons that spread over more than a quarter of the atoms are the band's, and give no value. Atoms' shares and charges, lengths and harmonic wavenumbers are r²SCAN's. A free energy adds the ideal gas and three modes for each atom that comes or goes, and no other change in the film's vibrations or edges. To see whether the glass itself had relaxed, each full shell's form was undone, with any missing O put back in the best of up to 25 holes. A form one hop away wasn't, and may include such a gain. It's the end of one of the lowest few hops, and others may end lower. In, Ga and Zn count as bonded to O within 2.65, 2.35 and 2.5 Å, and to H within 2.45, 2.2 and 2.25. A bond to O is broken or made if it passes that by 0.15 Å on both sides. Coordinates are in Å from the O, the vacant site, the H or the middle of two H.", "film's_making": "The film is modelled by 7 cubic, periodic and stoichiometric cells of 174 atoms, with no surface and no hydrogen of their own. A learned potential cooled each from a melt, at 10 K/ps from 1,900 to 700 K, at no pressure. 1 more of this film's cells was dropped for beginning to crystallise. r²SCAN relaxed the cells to zero pressure, though a cube keeps a shear stress of about 1 GPa, and aged them: it put a vacancy (neutral, and +2) or a proton at each O, or a hydride beside each metal atom, relaxed, undid that and relaxed again, and kept any form that was over 0.04 eV lower with no O–O or metal–metal bond. A wider search can still find lower ones. A sputtered or ALD film isn't made so, and its structure may differ.", "known_errors": "At 34 sites r²SCAN's search was repeated with twice the effort and another seed. Of their 60 forms, 49 kept their energy within 0.05 eV. Seven came out lower, by up to 0.4 eV (about 30% of r²SCAN's gap), and four higher, by up to 0.75. Forms in five compositions were relaxed again in cells eight times as large, in r²SCAN at the lower cutoff and with no new search. Some bare vacancies then gave their electrons to the band, and fell by 0.4 to 1.5 eV (30% of r²SCAN's gap or more), so the small cell can hold forms that a film wouldn't. They were all three neutral ones whose filled level lay within 0.3 eV of the conduction edge, three of 13 from there to 0.7, and seven of nine at +1 within 0.6, but none of 13 deeper forms. With electrons kept at the defect, 39 levels moved by 0.05 eV (root mean square; 4% of that gap), and 81 formation energies by 0.06, but 20 others, in which more than five atoms move over 0.5 Å, by 0.18 (15%). At the same structures, 16 r²SCAN levels differed in VASP by 0.04 eV, and 40 formation energies by 0.07 (root mean squares; 3 and 5% of the gap). From each method's conduction edge, 29 levels lay on average 0.57 eV higher in r²SCAN than in the RPA with G₀W₀'s edge, and 0.40 higher in HSE06 (19 and 14% of G₀W₀'s gap). DD-PBE0's and HISS's differed from the RPA's by 2 and 5% of it (root mean squares), though their gaps are 17% wider. Where the ionised vacancy barely stays at its site, how far it settles depends on the search. ", "lab_check": "We found no measured thermodynamic level or formation energy of this defect in an amorphous film, so those and their trends with composition are unchecked. In crystalline ZnO, each method makes the vacancy deep, with no stable +1 charge, as is observed. Its filled level's depth there was 32% (1.0 eV) less than its absorption peak's energy in HSE06, which misses our bar of 0.8 eV, and 9 to 11% less in DD-PBE0 and HISS. With no bar set, 53 neutral vacancies' filled levels in amorphous InGaZnO₄ were compared with the mean optical depths of states in two sorts of transistor, which were put down to vacancies only by comparison with DFT. On average HSE06's were 17 and 31% too shallow, DD-PBE0's 36 and 13% too deep, and HISS's within 15%. HSE06's gap of amorphous InGaZnO₄ is 21% under measured ones, and DD-PBE0's and HISS's are 8 to 9% over.", "cell": {"atoms": "In48 Ga12 Zn12 O102", "side_Å": 13.17, "film's_density_g/cm³": 6.37}, "site": "cell 5, site 151 (In2Ga), an O that was chosen at random, apart from its cell's others", "that_O_in_the_perfect_film": {"its_metals_(and_how_many_O_each_has)": "Ga at 1.82 Å (4 O), In at 2.11 Å (5 O), In at 2.17 Å (6 O)", "Bader_charge_e": -1.31, "electron's_potential_energy_over_the_mean_at_O_eV": 0.29, "atoms_within_3.5_Å_xyz": "O 0.00 0.00 0.00; Ga -1.81 -0.06 -0.23; In 0.97 -1.81 0.49; In 0.86 1.42 1.41; O 1.98 -0.48 1.68; O -2.15 1.58 -1.06; O -2.54 0.01 1.46; O 2.09 -1.58 -1.33; O -2.32 -1.47 -1.29; O -0.12 3.13 0.42; O 1.19 1.86 -2.29; O -0.77 -2.96 1.03; In 1.80 -0.07 -2.70; O -0.65 1.61 2.86"}, "cell's_gap_eV": {"r²SCAN": 1.22, "HSE06": 2.22, "DD-PBE0": 2.98, "HISS": 3.11, "HSE06, relaxed": 2.3}, "calculated_static_permittivity_in_the_correction": 14.0, "charges": [{"charge": "+2", "starting_structures": "29", "film's_change": {"furthest_move": "Ga by 0.77 Å", "move_over_0.5_Å": "1 Ga, 1 O and 1 In", "bonds_broken": "1 In–O", "bonds_made": "1 In–O and 1 Ga–O"}, "atoms_within_3.5_Å_xyz": "O 1.59 -0.34 1.66; In 0.94 1.70 1.60; Ga -2.59 -0.12 -0.27; In 1.21 -2.18 0.81; O 1.99 -1.59 -1.13; O 1.05 1.66 -2.04; O -2.40 -0.03 1.55; O -2.07 -1.55 -1.22; O -2.22 1.51 -1.04; O -0.14 3.12 0.44; In 1.76 -0.21 -2.71; O -0.71 -3.05 1.07", "formation_energy_eV": {"r²SCAN": 2.44, "HSE06": 2.64, "DD-PBE0": 3.32, "HISS": 3.78, "HSE06, relaxed": 2.71}, "of_which_the_images'_correction_in_r²SCAN_eV": 0.35, "a_lower_form_one_hop_away": {"hop": "the vacancy moves", "barrier_in_r²SCAN_eV": 0.99, "formation_energy_eV": {"r²SCAN": 2.17, "HSE06": 2.31, "DD-PBE0": 2.98, "HISS": 3.3, "HSE06, relaxed": 2.38}}}, {"charge": "+1", "starting_structures": "4, of which 4 gave electrons to the conduction band", "no_form": "r²SCAN found none here, and the hybrids weren't tried."}, {"charge": "0", "starting_structures": "25, of which 5 gave electrons to the conduction band", "trapped_electrons": {"of_the_highest_filled_level": "Ga with 3 O has 22% (and gains 0.66 e), In with 4 O has 16% (and gains 0.48 e)", "closest_of_those_metals": "Ga–In at 2.73 Å, against 3.36 in the perfect film"}, "film's_change": {"furthest_move": "In by 0.38 Å"}, "atoms_within_3.5_Å_xyz": "Ga -1.59 -0.21 -0.20; In 0.68 -1.64 0.32; O 1.75 -0.35 1.59; In 0.94 1.64 1.57; O -2.04 1.45 -1.02; O -2.48 -0.03 1.45; O 2.06 -1.51 -1.33; O 1.12 1.75 -2.12; O -2.38 -1.52 -1.29; O -0.09 3.13 0.44; In 1.85 -0.07 -2.77; O -0.87 -3.04 1.07; O -0.66 1.65 2.91", "trapped_electrons'_Kohn–Sham_level_eV": {"r²SCAN": -0.51, "HSE06": -1.05, "DD-PBE0": -1.75, "HISS": -1.56, "HSE06, relaxed": -1.15}, "formation_energy_eV": {"r²SCAN": 3.71, "HSE06": 3.48, "DD-PBE0": 3.5, "HISS": 3.83, "HSE06, relaxed": 3.48}}], "level_(+2/0)_from_the_conduction_edge_eV": {"r²SCAN": 0.64, "HSE06": 0.42, "DD-PBE0": 0.09, "HISS": 0.02, "HSE06, relaxed": 0.38}, "that_level_with_the_lower_forms_one_hop_away_eV": {"r²SCAN": 0.77, "HSE06": 0.59, "DD-PBE0": 0.26, "HISS": 0.27, "HSE06, relaxed": 0.55}, "stable_charge_at_the_conduction_edge,_before_any_hop": {"r²SCAN": "+2", "HSE06": "+2", "DD-PBE0": "+2", "HISS": "+2", "HSE06, relaxed": "+2"}, "those_methods_agree_on_it": true, "note_on_the_runs": "A run of rough relaxations has up to four, with the time of all and the steps of the longest.", "run_times": ["rough r²SCAN relaxations of a search, in our DFT code, 21 runs (173 to 174 atoms): 53 to 410 s each on 8 vCPUs (AMD EPYC, Intel Xeon).", "relaxations with a learned potential, and not DFT, 2 runs (173 atoms): 6 to 7 s each on one shared H100.", "r²SCAN relaxation and single point, in our DFT code, 2 runs (173 atoms): 244 to 266 s each on 8 vCPUs (AMD EPYC).", "single points in HSE06, DD-PBE0, HISS, with the search for lower states, in our DFT code, 3 runs (173 to 174 atoms): 40 to 59 s each on one H200.", "HSE06 relaxation and single point, in our DFT code, 3 runs (173 to 174 atoms): 23 to 28 s each on one H200.", "rough r²SCAN relaxations of a search, in our DFT code (173 atoms): 456 s on 4 vCPUs (Intel Xeon).", "the molecule O₂ in each method, in our DFT code (2 atoms): 58 s on one H200.", "r²SCAN force constants by finite differences, in our DFT code (174 atoms): 323 s on 8 vCPUs (AMD EPYC).", "r²SCAN relaxation and single point, in our DFT code (174 atoms): 18 s on one H200.", "single points in r²SCAN, HSE06, DD-PBE0, HISS, with the search for lower states, in our DFT code (174 atoms): 136 s on one H200.", "single points in HSE06, with the search for lower states, in our DFT code (174 atoms): 39 s on one H200."]}